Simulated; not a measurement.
{"formula": "MgCdS2", "space_group": "R3m", "property": "band gap under pressure", "method": {"name": "r²SCAN, from cells of slightly less and more volume with the shape and atoms relaxed, at 0 K", "program": "dft", "known_error": "In our tests of r²SCAN on nine mostly stiff crystals without moments, the gap's dE/d ln V was on average 1.0 eV from the measured one and its dE/dP 7 meV per GPa, though a soft crystal's error per GPa can be many times that."}, "notes": ["The remaining notes are on the crystal's structure and ground state.", "The gap in r²SCAN is typically 20 to 30% too narrow, by our tests."], "values": {"gap_slope_with_pressure_meV_per_GPa": 49.4, "gap_slope_with_log_volume_eV": -2.96, "least_direct_gap_slope_with_log_volume_eV": -2.96, "hydrostatic_bulk_modulus_GPa": 59.8}, "structure": {"cell": {"a": 4.082, "c": 19.971}, "sites": [["Mg", "3a", 0, 0, 0], ["Cd", "3a", 0, 0, 0.4981], ["S", "3a", 0, 0, 0.3707], ["S", "3a", 0, 0, 0.8775]], "relaxed_in": "r²SCAN", "starting_structure": "a calculated one from the Alexandria database"}, "ground_state": {"method": "r²SCAN", "program": "dft", "energy_above_hull_meV_per_atom": 20, "band_gap_eV": 2.42, "magnetic_order": "none"}, "notes_on_the_results": {"notes": ["With 2% less and more volume (steps of 0.02 in ln V), and the shape and atoms relaxed, the pressure changes by +1.25 and −1.15 GPa, which is a bulk modulus of 59.8 GPa. Each 1% of volume changes a by 0.34% and c by 0.33%.", "The r²SCAN gap changes by +59 meV when squeezed and by −59 meV when stretched, so dE/d ln V is −2.96 eV and dE/dP is 49.4 meV per GPa.", "The gap stays direct, so the least direct gap has nearly the same slope."]}, "run_times": {"this_property": ["r²SCAN relaxation in a fixed cell, 5 runs (4 atoms, 500 k-points): from 11 s (2 steps) to 20 s (4 steps) on 4 vCPUs (AMD EPYC), summing to 72 s.", "r²SCAN single point with band energies, 3 runs (4 atoms, 108 k-points, bands at 39 k-points): 7 to 8 s each on 4 vCPUs (AMD EPYC), summing to 22 s.", "Together these used 6.3 vCPU-minutes."]}}